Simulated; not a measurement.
{"formula": "WRh5Ir4", "space_group": "P1", "property": "electric field gradients and quadrupole couplings", "method": {"name": "r²SCAN", "program": "dft", "known_error": "These runs use's own PAW data, which differ from the ground state's."}, "notes": ["The gradients are for atoms at rest. Vzz is the tensor's principal value of largest size. A coupling is the size of eQVzz/h, for the isotope's tabulated quadrupole moment Q (Stone, IAEA, INDC(NDS)-0833, 2021). A site's number counts its element's sites in the structure's order.", "Spin–orbit coupling is left out, which can move the gradients at and beside W and Ir. In our tests it moved some heavy elements' by next to nothing, and Bi's in Bi₂Se₃ by over half.", "We haven't compared a gradient at W with measurement, so the known error doesn't cover it."], "caution": "Some of these results are doubtful; see the notes after them.", "values": {"sites": {"W": {"Vzz_1e21_V_per_m2": 7.05, "asymmetry": 0.31}, "Rh1": {"Vzz_1e21_V_per_m2": 1.61, "asymmetry": 0.74}, "Rh2": {"Vzz_1e21_V_per_m2": 1.22, "asymmetry": 0.33}, "Rh3": {"Vzz_1e21_V_per_m2": -1.1, "asymmetry": 0.85}, "Rh4": {"Vzz_1e21_V_per_m2": -1.61, "asymmetry": 0.64}, "Rh5": {"Vzz_1e21_V_per_m2": -0.97, "asymmetry": 0.69}, "Ir1": {"Vzz_1e21_V_per_m2": -2.75, "asymmetry": 0.84, "Vzz_axis": "at 31° to its shortest bond (to W)", "isotope": "191Ir", "quadrupole_coupling_size_MHz": 54.3, "highest_NQR_line_MHz": 30.1}, "Ir2": {"Vzz_1e21_V_per_m2": -6.68, "asymmetry": 0.83, "Vzz_axis": "at 77° to its shortest bond (to Ir)", "isotope": "191Ir", "quadrupole_coupling_size_MHz": 132, "highest_NQR_line_MHz": 73.1}, "Ir3": {"Vzz_1e21_V_per_m2": -3.96, "asymmetry": 0.81, "Vzz_axis": "at 34° to its shortest bond (to W)", "isotope": "191Ir", "quadrupole_coupling_size_MHz": 78.0, "highest_NQR_line_MHz": 43.0}, "Ir4": {"Vzz_1e21_V_per_m2": 5.17, "asymmetry": 0.77, "Vzz_axis": "at 12° to its shortest bond (to Rh)", "isotope": "191Ir", "quadrupole_coupling_size_MHz": 102, "highest_NQR_line_MHz": 55.9}}}, "structure": {"cell": {"a": 4.696, "b": 5.424, "c": 6.056, "alpha": 77.09, "beta": 75.09, "gamma": 73.12}, "sites": [["W", "1a", 0, 0, 0], ["Rh", "1a", 0.0032, 0.5007, 0.0018], ["Rh", "1a", 0.199, 0.801, 0.5992], ["Rh", "1a", 0.3984, 0.6037, 0.1947], ["Rh", "1a", 0.5999, 0.9011, 0.8021], ["Rh", "1a", 0.8005, 0.7, 0.3985], ["Ir", "1a", 0.1989, 0.2983, 0.6035], ["Ir", "1a", 0.4011, 0.1022, 0.202], ["Ir", "1a", 0.6036, 0.395, 0.8078], ["Ir", "1a", 0.802, 0.1994, 0.4052]], "relaxed_in": "r²SCAN", "starting_structure": "a calculated one from the Alexandria database"}, "ground_state": {"method": "r²SCAN", "program": "dft", "energy_above_hull_meV_per_atom": 41, "magnetic_order": "none"}, "notes_on_the_results": {"notes": ["By Löwdin's projections in the DFT code, Ir2's d orbitals hold 7.84 electrons, and dxy + dx²−y² − (dxz + dyz)/2 − dz² is −0.05, with z along the axis of Vzz; Ir3's d orbitals hold 7.84 electrons, and dxy + dx²−y² − (dxz + dyz)/2 − dz² is −0.04, with z along the axis of Vzz; Ir4's d orbitals hold 7.85 electrons, and dxy + dx²−y² − (dxz + dyz)/2 − dz² is −0.01, with z along the axis of Vzz. These counts move charge from anions to cations, so they compare only between sites with like neighbours, and to about 0.03 electron. A positive imbalance makes Vzz more positive, but uneven p orbitals, which aren't counted, often outweigh it.", "The gradient at Ir1, Ir2, Ir3 and Ir4 is less sure than the known error says.", "At W, Rh1, Rh2, Rh3, Rh4 and Rh5, a coarser mesh of k-points may change the gradient by up to a quarter, or by 0.04 × 10²¹ V/m² where it is small.", "Where the asymmetry is near 1, Vzz's sign and axis say little."]}, "run_times": {"this_property": ["r²SCAN single point with electric field gradients (10 atoms, 2,880 k-points): 5.8 min on 16 vCPUs (Intel Xeon).", "r²SCAN single point with electric field gradients on a coarser k-mesh as a check (10 atoms, 1,386 k-points): 2.1 min on 16 vCPUs (Intel Xeon).", "r²SCAN single point (10 atoms, 616 k-points): 34 s on 16 vCPUs (AMD EPYC).", "Together these used 2.3 vCPU-hours."]}}